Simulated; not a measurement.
{"formula": "Li3CeBr6", "space_group": "C2", "property": "relaxed structure and formation energy", "method": {"name": "r²SCAN+U (U = 1 eV on Ce)", "program": "dft", "known_error": "On oxides and halides of Ce and uranium in our tests, it missed measured formation enthalpies by 0.04 eV per atom on average."}, "notes": ["A learned potential took the relaxation's first steps, and DFT finished it. No distortion of lower symmetry was looked for, except any that an order of spins or orbitals brings, so the crystal may be unstable against one.", "The hull is built from a list of measured and predicted phases of these elements, in the same method. Most of those were relaxed by a learned potential and then loosely by DFT, which in a few left the potential's cell as it was.", "The energies of the metals with a U, and of O₂, F₂ and Cl₂, each have a shift that is fitted to measured formation enthalpies.", "A label such as Li1 counts that element's sites, in the structure's order.", "The formation energy is relative to bcc Li, Ce's fitted energy and solid Br₂.", "The electrons with a U may settle in several states, and this is the lowest that a search found in this cell. The moment on Ce is the spin alone, without the orbital moment, which opposes the spin and is usually larger.", "In our tests on UO₂, CeO₂ and CeF₃, the gap in r²SCAN+U was about 1 to 3 eV too narrow (against the measured gaps in Chen and Kaltsoyannis, J. Phys. Chem. C 126, 11426, 2022; Lukens et al., Chemical Science, 2023; and Itoh et al., Journal of Luminescence, 2009).", "r²SCAN+U can choose the wrong magnetic order, or give one to a crystal that really has none."], "caution": "Some of these results are doubtful; see the notes after them.", "structure": {"cell": {"a": 7.029, "b": 12.281, "c": 6.907, "beta": 110.59}, "sites": [["Li", "2a", 0, 0, 0], ["Li", "2a", 0, 0.3451, 0], ["Li", "2b", 0, 0.5012, 0.5], ["Ce", "2a", 0, 0.6696, 0], ["Br", "4c", 0.2408, 0.4948, 0.2558], ["Br", "4c", 0.2393, 0.1565, 0.2458], ["Br", "4c", 0.2396, 0.3451, 0.7663]], "relaxed_in": "r²SCAN+U (U = 1 eV on Ce)", "before_relaxation": {"source": "a calculated one, made by putting other elements into a structure from the Materials Project or the Crystallography Open Database and relaxing it with the learned potential PET-OMat", "space_group": "C2", "cell": {"a": 7.098, "b": 12.361, "c": 7.022, "beta": 110.19}, "sites": [["Li", "2a", 0, 0, 0], ["Li", "2a", 0, 0.3505, 0], ["Li", "2b", 0, 0.5062, 0.5], ["Ce", "2a", 0, 0.6703, 0], ["Br", "4c", 0.235, 0.497, 0.2545], ["Br", "4c", 0.2406, 0.1548, 0.2411], ["Br", "4c", 0.2417, 0.3454, 0.7738]]}}, "values": {"formation_energy_eV_per_atom": -1.91, "energy_above_hull_meV_per_atom": 34, "band_gap_eV": 2.13, "gap_is_direct": true, "least_direct_gap_eV": 2.13, "density_g_per_cm3": 3.81, "volume_Å3_per_atom": 27.91, "magnetic_order": "ferromagnetic", "kind_of_order_is_decided_in_this_method": false, "net_moment_μB_per_formula_unit": 1.0, "dimensions_of_bonding": 3, "is_polar": true, "nearest_neighbours_Å": {"Li–Br": 2.7, "Ce–Br": 2.91}, "neighbours": {"Li1, Li2 and Li3": "6 Br at 2.70 to 3.01 Å [LiBr₆ octahedron, uneven bonds, angles 79 to 94°]", "Ce": "6 Br (4 at 2.91 and 2 at 2.92 Å) [CeBr₆ octahedron, angles 85 to 97°]", "Br1": "3 Li (1 at 2.70, 1 at 2.78 and 1 at 2.95 Å) and 1 Ce at 2.91 Å", "Br2": "3 Li (1 at 2.72, 1 at 2.80 and 1 at 3.01 Å) and 1 Ce at 2.91 Å", "Br3": "3 Li (1 at 2.71, 1 at 2.74 and 1 at 2.78 Å) and 1 Ce at 2.92 Å"}, "shortest_distances_of_other_pairs_Å": {"Li–Li": 3.95, "Li–Ce": 3.99}, "lowest_mixture_of_other_formulas": [{"formula": "LiBr", "space_group": "P6_3mc", "share_of_atoms": 0.6, "formation_energy_eV_per_atom": -1.743, "structure_is_from": "the Materials Project"}, {"formula": "CeBr3", "space_group": "P6_3/m", "share_of_atoms": 0.4, "formation_energy_eV_per_atom": -2.246, "structure_is_from": "the Materials Project"}], "energy_above_that_mixture_meV_per_atom": 34}, "notes_on_the_results": {"notes": ["The lowest orders that were compared lie within 1 meV per magnetic atom of each other, so in this method the crystal would order only below about 10 K, if at all, unless other pairs of spins couple more strongly.", "Through their 6 Br, Li1 and Li2 each share edges with 5 Li and 3 Ce, and corners with 2 Li (Li–Br–Li 173 to 177°). Through its 6 Br, Li3 shares edges with 4 Li and 2 Ce, and corners with 4 Li (Li–Br–Li 173 to 177°) and 2 Ce. Through its 6 Br, Ce shares edges with 8 Li, and corners with 2 Li.", "The LiBr in the mixture lies 7 meV per atom below its usual form, which is in space group Fm-3m (COD 9008664).", "Another structure of this formula, one built by analogy with a form of Li₃ErBr₆, in space group C2/c, lies 2 meV per atom above the crystal, which counts as a tie, and has nearly the same volume.", "The relaxed crystal is itself among the listed phases, one built by analogy with a form of Li₃ErBr₆.", "The magnetic order is undecided, since the lowest states are too close to rank with confidence.", "Occupations of the f shells' natural orbitals, out of 1 for each spin, with U = 1 eV on Ce: Ce, majority 1.00, 0.04, 0.03 × 2, 0.01 × 3 and minority 0.03, 0.02 × 2, 0.01 × 3, 0.00.", "The band gap is direct, at the zone-boundary point k = (0, 1, 0.5). Both edges of the gap belong to the majority spin. The valence bands are as high at the zone-boundary point k = (0, 1, 0), to within 0.01 eV. Here k is in the reciprocal axes of the conventional cell."]}, "run_times": {"relaxation_and_ground_state": ["The learned potential PET-MAD, first guess at the structure, which DFT may not use (10 atoms): 12 s on 4 vCPUs (AMD EPYC).", "r²SCAN+U single point, 15 runs: from 25 s (10 atoms, 3×3×3 k-mesh, spin-polarised, light settings) to 79 s (10 atoms, 36 k-points, spin-polarised) on 4 vCPUs (Intel Xeon), summing to 11 min.", "r²SCAN+U single point, 8 runs (spin-polarised): from 18 s (40 atoms, 12 k-points, light settings) to 81 s (20 atoms, 80 k-points) on 16 vCPUs, summing to 5.2 min.", "r²SCAN+U search for the lowest filling of the orbitals, 2 runs (10 atoms, 12 k-points, spin-polarised, light settings): 24 to 48 s each on 4 vCPUs (Intel Xeon).", "r²SCAN+U relaxation (10 atoms, 36 k-points, spin-polarised, 5 steps): 49 s on 16 vCPUs (Intel Xeon).", "r²SCAN+U single point with band energies, 2 runs (10 atoms, 160 k-points, spin-polarised): 16 s (bands at 24 k-points) and 20 s (bands at 66 k-points) on 16 vCPUs (AMD EPYC).", "Together these used 2.6 vCPU-hours."]}}